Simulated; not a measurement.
{"formula": "Sr2ZrSnO6", "space_group": "Fm-3m", "property": "band gap", "method": {"name": "HSE06, without phonons or spin–orbit coupling, but for the values that name the coupling", "program": "dft", "known_error": "In our tests on crystals other than halides to which it gave 4 to 6 eV, HSE06 missed 14 measured band gaps by 0.4 eV on average, nearly always too narrow, and 28 edges of absorption by as much, either way."}, "notes": ["The change that spin–orbit coupling makes to the gap is from HSE06 made self-consistent with it."], "values": {"band_gap_eV": 5.88, "gap_type": "direct", "valence_top_at": "Γ", "conduction_bottom_at": "Γ", "least_direct_gap_eV": 5.88, "band_gap_with_spin_orbit_eV": 5.88, "least_direct_gap_with_spin_orbit_eV": 5.88}, "structure": {"cell": {"a": 8.204}, "sites": [["Sr", "8c", 0.25, 0.25, 0.25], ["Zr", "4a", 0, 0, 0], ["Sn", "4b", 0.5, 0.5, 0.5], ["O", "24e", 0.2518, 0, 0]], "relaxed_in": "r²SCAN", "starting_structure": "a calculated one from the Materials Project"}, "ground_state": {"method": "r²SCAN", "program": "dft", "energy_above_hull_meV_per_atom": 33, "band_gap_eV": 5.01, "band_gap_with_spin_orbit_eV": 5.01, "magnetic_order": "none"}, "notes_on_the_results": {"notes": ["The remaining notes are on the crystal's structure and ground state.", "The crystal lies 33 meV per atom above another structure of this formula, one from Alexandria in space group P2_1/c."]}, "run_times": {"this_property": ["HSE06 single point with band energies (10 atoms, 4×4×4 k-mesh, bands at 1 k-point): 7 s on 16 vCPUs (AMD EPYC).", "HSE06 single point (10 atoms, 3×3×3 k-mesh): 5 s on 16 vCPUs (AMD EPYC).", "HSE06+SOC single point (10 atoms, 3×3×3 k-mesh): 19 s on 16 vCPUs (AMD EPYC).", "Together these used 8.3 vCPU-minutes."]}}